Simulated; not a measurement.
{"formula": "MnSe", "space_group": "P6_3mc", "property": "phonon spectrum", "method": {"name": "harmonic phonons by finite displacements in r²SCAN", "program": "The DFT code for the forces and phonopy 4.13 for the dynamical matrices, with our own scripts for the force constants, their interpolation and the sums", "known_error": "In our tests of r²SCAN on magnetic insulators, mostly with a U, the highest optical frequency at Γ, without any longitudinal shift, was typically 1% from the measured one and at worst 35% (17 crystals), and the entropy, which lacks the spins' part, up to 22% too low (4). Those tests had phonopy's usual interpolation, and not this one, which hasn't been tested against measurement. It's least sure for the softest sound waves, which it can make too stiff or too soft, and so for the displacements, above all in layers, chains or molecules."}, "notes": ["The force constants are from frozen waves at 6 distinct wavevectors, on a superlattice that is at least 8 Å across.", "Its magnetic state has less symmetry than its space group, as has any distortion that comes with it, which can split modes, and where it makes two kinds of one named point, the softer is listed.", "The LO–TO splitting is from Born charges and ε∞ found by perturbation theory with PBEsol+U, on the crystal as relaxed in PBEsol+U, with a U of 3.9 eV on Mn, so the longitudinal modes and the highest frequency are less sure than the rest.", "The optical frequencies at Γ are without the shift of the longitudinal modes.", "On a superlattice under 10 Å across the displacements may be off by 5% or more, since it has few of the long waves on which they rest.", "The sums over the modes are given whether or not the crystal survives to each temperature, and leave out anharmonicity, thermal expansion and the spins' part.", "An instability between the calculated wavevectors could be missed, as could a weak one to a uniform strain.", "The Debye temperature is that of a Debye spectrum with the same mean frequency, and can lie far from the usual one, which rests on the sound waves.", "The remaining notes are on the crystal's structure and ground state.", "r²SCAN can choose the wrong magnetic order, or give one to a crystal that really has none."], "caution": "The crystal's structure or ground state is in some doubt; see the notes after the results.", "values": {"has_imaginary_modes": false, "highest_frequency_cm-1": 256, "optical_frequencies_at_gamma_cm-1": [44, 48, 152, 210, 210, 212, 212, 214, 218], "highest_longitudinal_frequency_at_gamma_cm-1": 256, "frequencies_at_zone_boundary_cm-1": {"A": [34, 34, 36, 36, 100, 100, 211, 211, 215, 215, 238, 238], "M": [45, 61, 67, 76, 134, 171, 194, 211, 212, 214, 216, 221], "L": [55, 55, 60, 60, 159, 159, 208, 208, 214, 214, 217, 217]}, "dispersion_cm-1": {"(ζ, 0, 0)": {"ζ = 0": [0, 0, 0, 44, 48, 152, 210, 210, 212, 214, 217, 253], "ζ = 1/8*": [20, 21, 47, 51, 64, 151, 206, 210, 213, 215, 218, 249], "ζ = 1/4*": [35, 40, 58, 83, 91, 155, 199, 210, 213, 214, 219, 239], "ζ = 3/8*": [43, 55, 62, 86, 122, 164, 194, 211, 214, 214, 219, 226], "ζ = 1/2": [46, 63, 64, 81, 137, 164, 197, 212, 212, 214, 218, 220]}, "(ζ, ζ, 0)": {"ζ = 0": [0, 0, 0, 44, 48, 152, 210, 210, 212, 214, 215, 255], "ζ = 1/6*": [46, 47, 71, 80, 97, 157, 195, 210, 214, 216, 219, 234], "ζ = 1/4*": [60, 68, 75, 88, 126, 163, 186, 209, 214, 217, 218, 223], "ζ = 1/3*": [65, 68, 80, 97, 144, 149, 193, 195, 214, 216, 220, 226], "ζ = 1/2": [46, 63, 64, 81, 137, 164, 197, 212, 212, 214, 218, 220]}, "(0, 0, ζ)": {"ζ = 0": [0, 0, 0, 44, 48, 152, 210, 212, 212, 214, 218, 254], "ζ = 1/8*": [10, 11, 27, 44, 48, 148, 210, 212, 214, 214, 219, 253], "ζ = 1/4*": [19, 21, 42, 45, 53, 136, 210, 212, 214, 215, 224, 250], "ζ = 3/8*": [28, 29, 39, 42, 77, 120, 210, 211, 214, 215, 231, 245], "ζ = 1/2": [34, 34, 36, 36, 100, 100, 211, 211, 215, 215, 238, 238]}}, "density_of_states": {"bin_width_cm-1": 20, "percent_of_modes": [0, 3, 15, 12, 5, 2, 4, 7, 2, 4, 36, 9, 1]}, "mean_frequency_cm-1": 150, "mean_frequency_by_element_cm-1": {"Mn": 159, "Se": 140}, "debye_temperature_of_the_mean_frequency_K": 287, "widest_gap_cm-1": 15, "branch_groups": [{"branches": 6, "range_cm-1": [0, 171], "kinetic_energy_percent": {"Se": 60, "Mn": 40}}, {"branches": 6, "range_cm-1": [186, 256], "kinetic_energy_percent": {"Mn": 60, "Se": 40}}], "zero_point_energy_meV_per_atom": 27.8, "vibrational_free_energy_meV_per_atom": {"50 K": 27, "100 K": 21, "200 K": -2, "298 K": -36, "600 K": -183, "1000 K": -439}, "vibrational_entropy_J_per_K_mol_atoms": {"50 K": 5.9, "100 K": 14.8, "200 K": 28.6, "298 K": 37.8, "600 K": 54.7, "1000 K": 67.4}, "isochoric_heat_capacity_J_per_K_mol_atoms": {"50 K": 8.9, "100 K": 16.8, "200 K": 22.3, "298 K": 23.7, "600 K": 24.6, "1000 K": 24.8}, "isochoric_specific_heat_at_298_K_J_per_g_K": 0.354, "mean_on_site_force_constant_N_per_m": {"Mn": 99, "Se": 114}, "rms_displacement_along_one_axis_at_298_K_Å": {"Mn": 0.135, "Se": 0.126}, "rms_displacement_along_one_axis_at_0_K_Å": {"Mn": 0.053, "Se": 0.047}, "rms_displacement_by_axis_at_298_K_Å": {"Mn": {"c": 0.139, "perpendicular to c": 0.133}, "Se": {"c": 0.128, "perpendicular to c": 0.125}}}, "measured": ["Measured on MnSe (cubic, Fm-3m): Debye temperature 360 K.", "Measured on MnSe (Fm-3m): heat capacity 12.2 cal/(mol K) (287 K, calorimetry).", "Measured on MnSe (α (B1), Fm-3m): heat capacity 51.04 J/(mol K) (298 K).", "Measured on MnSe (Fm-3m): heat capacity 51 J/(mol K), or 25.5 J/(K·mol of atoms) (298 K).", "Measured on MnSe (α, Fm-3m): standard entropy 90.8 J/(mol K) (298.15 K).", "Measured on MnSe (α (B1), Fm-3m): standard entropy 90.8 J/(mol K), or 45.4 J/(K·mol of atoms) (298 K).", "Measured on MnSe (α): standard entropy 90.8 J/(mol K) (298.15 K, third law, heat capacity extrapolated below 54 K, low-temperature calorimetry)."], "structure": {"cell": {"a": 4.133, "c": 6.767}, "sites": [["Mn", "2b", "1/3", "2/3", 0], ["Se", "2b", "1/3", "2/3", 0.3746]], "relaxed_in": "r²SCAN", "starting_structure": "a measured one from the Crystallography Open Database"}, "ground_state": {"method": "r²SCAN", "program": "dft", "energy_above_hull_meV_per_atom": 0, "magnetic_order": "antiferromagnetic"}, "notes_on_the_results": {"notes": ["For the interpolation, each force constant, apart from the dipoles' part, which is summed by Ewald's method, is shared among its pair's periodic images, with weights that fall as the seventh power of their distance, and the shares are then adjusted to meet Born and Huang's conditions of rotational invariance and zero stress. That leaves the modes at the superlattice's own wavevectors as they were calculated.", "The zone's boundary is listed only where a wave doubles the cell. The softest mode there has 58% of its kinetic energy on Se and 42% on Mn, and moves the atoms mostly perpendicular to c.", "The forces are those of its calculated antiferromagnetic order at 0 K.", "The dispersion's lines are in the reciprocal axes of the conventional cell, and run from Γ up to the wave that doubles the primitive cell. A point with * is interpolated, which is least sure for the lowest branches, and can make a real mode imaginary, or an imaginary one real. At ζ = 0 the longitudinal modes have their shift for that direction. On a superlattice under 10 Å across, a low mode with * can be off by half or more, as one was in our test of HfVGe. The moments make some equivalent directions unlike. Each line is only one of those, and its indices don't say which.", "The remaining notes are on the crystal's structure and ground state.", "In its magnetic order, a distortion strains the crystal by up to 0.5%, which is averaged out in the structure that is given.", "Without a U, the gap in r²SCAN of a compound with moments on an open d shell can be several times too narrow."]}, "run_times": {"this_property": ["r²SCAN single point (8 atoms, 128 k-points, spin-polarised): 26 s on 4 vCPUs (AMD EPYC).", "r²SCAN single point, 32 runs (spin-polarised): from 10 s (8 atoms, 128 k-points) to 33 s (16 atoms, 64 k-points) on 16 vCPUs (AMD EPYC), summing to 11 min.", "PBEsol+U single point, 2 runs (8 atoms, spin-polarised): 8 s (54 k-points) and 19 s (180 k-points) on 4 vCPUs (AMD EPYC).", "PBEsol+U relaxation (8 atoms, 54 k-points, spin-polarised, 5 steps): 15 s on 4 vCPUs (AMD EPYC).", "PBEsol+U single point with band energies, 2 runs (8 atoms, 180 k-points, spin-polarised): 23 s (bands at 15 k-points) and 39 s (bands at 79 k-points) on 4 vCPUs (AMD EPYC).", "PBEsol+U DFPT permittivity and Born charges with their ground state (8 atoms, 72 k-points, 768-point k-mesh for the field's response in a reduced basis, spin-polarised): 2.2 min on 16 vCPUs (AMD EPYC).", "phonopy, phonon spectrum and thermal properties from given force constants (4 atoms): 2 s on 4 vCPUs (Intel Xeon).", "phonopy, phonon spectrum and thermal properties from given force constants (4 atoms): 2 s on 1 vCPU (Intel Xeon).", "phonopy, phonon density of states from given force constants (4 atoms): 1 s on 1 vCPU (Intel Xeon).", "phonopy, phonon dispersion from given force constants (4 atoms): 1 s on 1 vCPU (Intel Xeon).", "Together these used 3.7 vCPU-hours."]}}